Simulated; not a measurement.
{"formula": "Ba2YCo2F11", "space_group": "P3_2", "property": "refractive index and optical absorption", "method": {"name": "r²SCAN+U by independent particles, moved to HSE06's gap, without excitons, local fields, phonons or spin–orbit coupling", "program": "dft", "known_error": "We have no test on magnets, and in our tests on 54 other crystals with direct gaps over 1.2 eV, it missed the refractive index measured below the gap by 3% on average."}, "notes": ["In a magnet one shift for all transitions is crude, and those within an ion's own shell, which colour many such crystals, are missing.", "The onsets share the error of HSE06's gap. In our tests on 44 magnetic insulators of 3d metals, HSE06 missed the measured gap, mostly an edge of absorption, by 0.7 eV on average, and was usually too wide.", "Coordinates of k are in the reciprocal axes of the conventional cell.", "The remaining notes are on the crystal's structure and ground state.", "In our tests on five chlorides and bromides, the gap in r²SCAN with a U was up to 1.5 eV too narrow. We have tested no fluoride, whose gap may be several eV too narrow.", "r²SCAN+U can choose the wrong magnetic order, or give one to a crystal that really has none."], "caution": "The crystal's structure or ground state is in some doubt; see the notes after the results.", "structure": {"cell": {"a": 7.786, "c": 13.29}, "sites": [["Ba", "3a", 0.0107, 0.1373, 0], ["Ba", "3a", 0.2164, 0.508, 0.5365], ["Y", "3a", 0.5596, 0.2173, 0.099], ["Co", "3a", 0.042, 0.7099, 0.0933], ["Co", "3a", 0.4193, 0.0537, 0.5888], ["F", "3a", -0.0193, 0.2482, 0.6982], ["F", "3a", -0.0005, 0.6442, 0.7288], ["F", "3a", 0.1022, 0.658, 0.2369], ["F", "3a", 0.157, 0.3091, 0.2058], ["F", "3a", 0.1436, 0.0655, 0.8202], ["F", "3a", 0.2555, 0.6596, 0.0529], ["F", "3a", 0.2898, 0.2154, 0.6239], ["F", "3a", 0.4027, 0.011, 0.2153], ["F", "3a", 0.5595, 0.496, 0.0704], ["F", "3a", 0.5049, 0.1132, 0.4369], ["F", "3a", 0.6213, 0.2935, 0.925]], "relaxed_in": "r²SCAN+U (U = 2.3 eV on Co)", "starting_structure": "a calculated one from the Materials Project"}, "values": {"refractive_index_at_long_wavelengths": 1.54, "electronic_permittivity": 2.38, "refractive_index_at_589_nm": 1.55, "birefringence_at_long_wavelengths": 0.002, "birefringence_at_589_nm": 0.002, "abbe_number": 81, "onset_of_direct_absorption_at_1_per_μm_eV": 6.2, "onset_above_band_gap_eV": 1.16, "onset_of_direct_absorption_at_10_per_μm_eV": 8.42, "direct_absorption_at_589_nm_per_μm": 0, "efficiency_of_an_ideal_solar_cell_0.5_μm_thick_by_direct_absorption_percent": 0.0}, "ground_state": {"method": "r²SCAN+U", "program": "dft", "energy_above_hull_meV_per_atom": 69, "magnetic_order": "ferrimagnetic"}, "notes_on_the_results": {"notes": ["Every transition is moved up by 1.18 eV, which makes the least direct gap 5.20 eV, as in HSE06. The band gap in HSE06 is 5.04 eV, and without a phonon or the flip of a spin nothing is absorbed between the two.", "The transition across r²SCAN+U's least direct gap, at a point near k = (0.33, 0.33, 0.37), is forbidden or nearly so: its Kane energy 2|p|²/m is under 0.01 eV. No transition at that point up to 3.0 eV higher has a mean Kane energy of 1 eV.", "Direct absorption that is under 1 per μm, but can still matter in a thick piece, begins at the least direct gap of 5.20 eV.", "The polarisations' onsets lie close together: their spread, from where one reaches 1 per μm to where all do, is 0.01 eV.", "The remaining notes are on the crystal's structure and ground state.", "The crystal's relaxation moved far from the starting structure.", "Its opposed Co moments are equal, as in an antiferromagnet, and it counts as ferrimagnetic only because no symmetry relates their sites."]}, "run_times": {"this_property": ["HSE06 single point with band energies (48 atoms, 9 k-points, bands at 4 k-points, spin-polarised): 4.7 min on 32 vCPUs (Intel Xeon).", "r²SCAN+U single point with independent-particle optics (48 atoms, 72 k-points, 435 bands, k·p interpolation between the k-points, spin-polarised): 6.7 min on 16 vCPUs (Intel Xeon).", "r²SCAN+U single point with independent-particle optics (48 atoms, 72 k-points, 1 k-point for the optics, 159 empty bands, spin-polarised): 19 min on 16 vCPUs (Intel Xeon).", "Together these used 9.3 vCPU-hours."]}}